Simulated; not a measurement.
{"formula": "TcCl3", "space_group": "R-3m", "property": "Bader charges", "method": {"name": "r²SCAN+rVV10, with Bader's analysis of the density", "program": "our DFT code", "known_error": "In our tests on over 100 crystals, our DFT code's and VASP's mean charges of an element differed by 0.01 e in the median, and by about 0.3 e at most, in perchlorates, where our DFT code's match a calculation with all the electrons."}, "notes": ["Sites are numbered by element in the order of the structure's list, and are given only where an element's atoms differ by 0.05 e or more.", "A Bader charge is not an oxidation state: in a salt it's usually smaller, and in an alloy it also counts how the atoms share the space.", "Our own script averages the atoms' charges, and gives any maximum of the density on a bond between two like atoms of a non-metal or metalloid to those atoms.", "The remaining notes are on the crystal's structure and ground state.", "Without a U, the gap in r²SCAN+rVV10 of a compound with moments on an open d shell can be several times too narrow.", "r²SCAN+rVV10 can choose the wrong magnetic order, or give one to a crystal that really has none."], "caution": "The crystal's structure or ground state is in some doubt; see the notes after the results.", "structure": {"cell": {"a": 10.191, "c": 19.999}, "sites": [["Tc", "18h", 0.0797, 0.9203, 0.2731], ["Cl", "18h", 0.1051, 0.8949, 0.1632], ["Cl", "18h", 0.1056, 0.8944, 0.3898], ["Cl", "18h", 0.1556, 0.8444, 0.7239]], "relaxed_in": "r²SCAN+rVV10", "starting_structure": "a measured one from the Crystallography Open Database"}, "values": {"mean_charges_e": {"Tc": 1.25, "Cl": -0.42}, "charges_of_unlike_sites_e": {"Cl1": -0.37, "Cl2": -0.47, "Cl3": -0.42}, "mean_basin_volumes_Å3": {"Tc": 12.6, "Cl": 27.4}}, "ground_state": {"method": "r²SCAN+rVV10", "program": "our DFT code", "energy_above_hull_meV_per_atom": 0, "magnetic_order": "antiferromagnetic"}, "notes_on_the_results": {"notes": ["The basins leave out 5% of the cell, where the density is under 0.001 electrons per bohr³.", "The remaining notes are on the crystal's structure and ground state.", "In its magnetic order, a distortion strains the crystal by up to 0.4% and shifts atoms by up to 0.04 Å, which is averaged out in the structure that is given."]}, "run_times": {"this_property": ["Our DFT code, r²SCAN+rVV10 single point with Bader charges (24 atoms, 75 k-points, spin-polarised): 2.1 min on 16 vCPUs (AMD EPYC)."]}}